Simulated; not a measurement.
{"material": "amorphous SiO₂/largely crystalline HfO₂ with an oxide layer of 50% Al and 50% Zr", "family": "dipole layers between amorphous silica and largely crystalline hafnia", "design": {"dopant": "Al", "codopant": "Zr", "share": 50}, "added_cations_1e14_per_cm2": {"Al": 3.63, "Zr": 3.63}, "method": "Learned potentials made this structure. NEP89 quenched the two films, and PET-MAD relaxed them, and then, with every mass set to 25 u, melted the middle of the stack at 5000 K, held it at 3200 K for 4.5 ps, cooled it to 1400 K in 9 ps and then to 100 K, and relaxed it. r²SCAN at 500 eV (PAW, Γ point, dipole correction) then relaxed it for up to 12 steps, towards 0.12 eV/Å. Atoms tagged 0 stayed where the potentials put them, and those tagged 2 moved as one body. The undoped stacks' and crystalline oxides' values were calculated beforehand in the DFT code, with the same PAW files. A threshold shift is the vacuum step of a blank, which is the same stack with a layer of HfO₂, less this stack's.", "check_against_measurements": "This method missed its check: for six elements, differences between mean shifts were 0.32 V off, where 0.25 was allowed and predicting no change gives 0.44. That supports a large change's direction, and not its size. The other quantities are unchecked. Measured with Al alone, in other stacks: +40 mV for each 10¹⁴/cm² (Suarez-Segovia et al., IEEE Electron Device Letters), and +0.12 V for 0.56 nm of its oxide (Zheng et al., IEEE Transactions on Electron Devices, 2022). No measured shift was compared for Zr.", "limits": "There is no silicon channel, gate metal or fixed charge, and the layer was put at the interface by hand. The potentials have no explicit long-range electrostatics. PET-MAD's energies favour large dipoles more than r²SCAN's do, so it probably exaggerates differences between layers. The slab's free faces can set its gap. The melt's height is fixed by an assumed volume for each oxide, which the added thickness mostly repeats.", "note": "This is one small glass. Its step scatters from glass to glass by 0.6 to 1.2 V, depending on the layer, so only the mean of many is a prediction. A state's shares are as the DFT code divides it among the atoms, and another division would give other shares.", "zero_of_the_shifts": "The blank only adds HfO₂ to HfO₂, which should shift nothing, yet its vacuum step lies 0.26 ± 0.05 V from that of the stack with no layer, for an unknown cause. So the zero of these shifts is unsure by about that much, and those from the blank were mostly more negative than the measured ones.", "threshold_shift_of_all_cells_V": {"mean": 0.092, "standard_error": 0.076, "cells": 128, "mean_from_the_stack_with_no_layer": 0.357}, "r2SCAN": {"vacuum_step_hafnia_less_silica_eV": -1.336, "slab_gap_eV": 3.905, "highest_filled_state_shares": {"O": 0.95, "Si": 0.04, "Hf": 0.0, "Al": 0.01, "Zr": 0.0}, "lowest_empty_state_shares": {"O": 0.41, "Si": 0.01, "Hf": 0.3, "Al": 0.01, "Zr": 0.27}, "threshold_shift_V": 0.37, "largest_force_left_eV_per_angstrom": 0.093, "dopants": {"Al": {"effective_coordination_number": 4.23, "oxygen_bond_angstrom": 1.823, "share_of_its_oxygens_on_Si": 0.37, "share_of_its_oxygens_on_Hf": 0.63}, "Zr": {"effective_coordination_number": 5.56, "oxygen_bond_angstrom": 2.099, "share_of_its_oxygens_on_Si": 0.29, "share_of_its_oxygens_on_Hf": 0.76}}, "Si_O_Si_bridges": 40, "oxygens_on_one_Si": 15, "O_O_bonds": 0}, "HSE06_on_that_structure": {"vacuum_step_hafnia_less_silica_eV": -1.419, "slab_gap_eV": 5.089}, "structure_from_the_learned_potentials": {"cell_angstrom": [10.5, 10.5, 29.0], "elements": "O Si Si Si O O O Si O O O O O O O Si O O Si Si O O Si O O Si O O Si O Si O Si O Si O O O Si O O O O O Si Si O O O Si O O O O Si O O Si O O O O O Si O Si O Si Si Si O O O O Hf O O O Hf Hf O Hf O Hf Hf O O Hf O O O O Hf O O O O Hf Hf O O O Hf O O Hf O O O O Hf O Hf Hf O O Hf Hf Hf O O O O O O O O O Hf O O Hf Hf Hf Hf O O O O Hf O O O O O O Al O Al O Zr O O O O O Zr O Al O O Zr Al Zr O O", "tags": "0001010110010101001110110111000101111000000100001001010101111010110001011212121111122222121211121222222211212221121212112122121111212212112221111111111111111111111111", "positions_angstrom": [[7.743, 0.365, 5.715], [9.655, 6.299, 8.334], [7.18, 1.645, 6.59], [10.059, 5.706, 11.408], [1.966, 5.513, 5.917], [2.706, 4.09, 9.734], [10.245, 7.582, 7.549], [2.807, 9.598, 10.398], [1.612, 10.472, 11.064], [6.762, 8.245, 5.521], [7.498, 1.3, 8.168], [9.599, 10.482, 10.304], [8.402, 5.485, 7.683], [8.307, 0.81, 12.404], [0.429, 5.288, 8.255], [1.491, 4.695, 14.795], [3.124, 0.401, 6.942], [3.268, 7.054, 7.679], [8.81, 9.44, 15.736], [2.53, 4.521, 11.256], [9.34, 4.324, 12.166], [9.973, 4.476, 5.964], [4.207, 6.979, 11.285], [5.703, 9.81, 12.733], [5.882, 6.712, 7.508], [10.394, 3.12, 12.66], [7.544, 9.739, 14.724], [6.944, 10.336, 10.386], [1.796, 0.036, 7.811], [5.55, 1.588, 6.391], [4.544, 6.226, 8.266], [3.144, 8.205, 11.1], [3.195, 3.532, 8.358], [9.444, 6.317, 9.98], [4.65, 2.952, 12.782], [9.48, 0.408, 15.452], [1.198, 3.773, 13.45], [1.057, 1.199, 8.706], [6.973, 10.341, 8.717], [4.412, 6.795, 5.381], [4.245, 4.676, 7.884], [9.366, 8.758, 5.529], [4.045, 2.17, 8.467], [3.302, 3.285, 11.955], [7.913, 9.271, 6.11], [8.308, 4.665, 6.286], [7.144, 5.593, 5.482], [2.264, 9.379, 8.857], [4.048, 2.364, 14.158], [2.872, 6.86, 6.102], [5.365, 10.351, 8.359], [4.767, 6.56, 9.816], [7.734, 9.245, 7.758], [4.167, 10.48, 10.593], [6.051, 6.814, 5.896], [0.281, 2.193, 11.328], [7.751, 3.126, 6.26], [8.413, 10.111, 11.391], [1.351, 3.653, 16.11], [9.636, 8.174, 15.297], [5.782, 9.297, 17.852], [1.903, 3.441, 7.346], [9.753, 2.314, 13.933], [0.908, 4.65, 6.823], [0.989, 4.992, 11.159], [5.435, 0.272, 11.532], [0.64, 10.018, 6.84], [0.274, 8.526, 6.349], [4.538, 0.976, 7.509], [0.496, 0.903, 10.323], [1.712, 7.989, 5.711], [3.245, 2.34, 17.779], [3.188, 9.481, 17.995], [2.123, 5.833, 21.797], [7.57, 3.803, 17.602], [10.096, 2.338, 21.591], [3.313, 5.785, 11.845], [2.124, 9.333, 21.8], [4.647, 2.4, 19.483], [4.554, 5.722, 19.497], [0.472, 2.306, 18.192], [9.768, 5.694, 19.451], [8.752, 0.592, 19.534], [3.59, 9.332, 23.198], [6.254, 0.589, 22.096], [7.369, 2.34, 21.798], [4.841, 5.838, 21.614], [6.254, 7.587, 22.096], [0.699, 5.863, 18.038], [4.884, 0.586, 23.57], [5.688, 4.154, 13.114], [7.7, 4.089, 23.615], [9.937, 9.285, 19.526], [0.738, 4.187, 19.977], [0.388, 5.818, 14.921], [7.366, 9.339, 21.801], [3.445, 7.521, 19.57], [3.589, 2.332, 23.198], [8.846, 2.337, 23.179], [10.138, 7.588, 23.545], [7.698, 0.59, 23.613], [10.095, 5.836, 21.591], [3.588, 5.832, 23.196], [4.841, 9.338, 21.615], [0.748, 7.625, 19.954], [1.891, 0.56, 18.304], [2.441, 7.582, 23.614], [6.008, 0.504, 19.918], [2.442, 4.082, 23.614], [4.885, 7.584, 23.571], [1.01, 0.582, 22.079], [3.259, 7.676, 16.425], [2.029, 7.576, 18.116], [1.009, 4.082, 22.076], [3.459, 0.689, 19.741], [2.441, 0.582, 23.619], [6.698, 8.143, 13.474], [8.846, 5.836, 23.178], [1.843, 4.063, 18.264], [8.165, 5.771, 18.067], [10.14, 4.084, 23.547], [0.706, 0.561, 19.981], [10.137, 0.587, 23.546], [4.885, 4.086, 23.572], [6.017, 7.659, 19.965], [4.842, 2.339, 21.615], [5.919, 4.151, 19.877], [5.574, 6.328, 17.844], [4.522, 9.379, 19.55], [3.371, 4.004, 19.703], [2.124, 2.331, 21.8], [7.204, 0.553, 18.228], [1.009, 7.583, 22.076], [8.845, 9.337, 23.178], [3.37, 1.666, 15.806], [7.368, 5.838, 21.799], [5.526, 7.776, 15.353], [10.105, 6.846, 12.503], [7.699, 7.587, 23.613], [6.254, 4.088, 22.097], [10.094, 9.337, 21.591], [8.31, 9.326, 17.349], [8.443, 1.881, 17.335], [7.187, 2.288, 14.582], [5.418, 7.215, 12.297], [3.227, 5.531, 17.751], [4.533, 8.964, 16.402], [8.847, 3.939, 16.045], [9.849, 2.178, 19.691], [3.048, 5.17, 14.899], [4.475, 6.021, 16.008], [1.566, 0.957, 16.233], [7.862, 6.396, 14.089], [6.065, 2.262, 17.99], [4.388, 0.075, 15.819], [8.137, 8.699, 12.065], [7.151, 7.54, 18.261], [8.716, 7.673, 19.569], [8.256, 1.014, 14.11], [8.853, 3.69, 19.29], [5.47, 1.83, 11.882], [10.142, 2.273, 16.143], [9.646, 6.798, 14.189], [7.247, 4.227, 14.374], [0.708, 9.289, 17.983], [6.152, 4.595, 16.03]]}, "structure_after_r2SCAN": {"cell_angstrom": [10.5, 10.5, 29.0], "elements": "O Si Si Si O O O Si O O O O O O O Si O O Si Si O O Si O O Si O O Si O Si O Si O Si O O O Si O O O O O Si Si O O O Si O O O O Si O O Si O O O O O Si O Si O Si Si Si O O O O Hf O O O Hf Hf O Hf O Hf Hf O O Hf O O O O Hf O O O O Hf Hf O O O Hf O O Hf O O O O Hf O Hf Hf O O Hf Hf Hf O O O O O O O O O Hf O O Hf Hf Hf Hf O O O O Hf O O O O O O Al O Al O Zr O O O O O Zr O Al O O Zr Al Zr O O", "tags": "0001010110010101001110110111000101111000000100001001010101111010110001011212121111122222121211121222222211212221121212112122121111212212112221111111111111111111111111", "positions_angstrom": [[7.743, 0.365, 5.715], [9.655, 6.299, 8.334], [7.18, 1.645, 6.59], [10.027, 5.741, 11.339], [1.966, 5.513, 5.917], [2.662, 4.142, 9.684], [10.245, 7.582, 7.549], [2.77, 9.595, 10.402], [1.58, 10.488, 11.064], [6.762, 8.245, 5.521], [7.498, 1.3, 8.168], [9.598, 10.436, 10.216], [8.402, 5.485, 7.683], [8.345, 0.786, 12.295], [0.429, 5.288, 8.255], [1.498, 4.743, 14.585], [3.124, 0.401, 6.942], [3.268, 7.054, 7.679], [8.802, 9.48, 15.584], [2.459, 4.502, 11.214], [9.274, 4.379, 12.118], [9.973, 4.476, 5.964], [4.122, 6.958, 11.277], [5.698, 9.823, 12.663], [5.882, 6.712, 7.508], [10.366, 3.162, 12.507], [7.511, 9.773, 14.609], [6.933, 10.314, 10.362], [1.796, 0.036, 7.811], [5.55, 1.588, 6.391], [4.544, 6.226, 8.266], [3.078, 8.202, 11.112], [3.195, 3.532, 8.358], [9.381, 6.351, 9.947], [4.708, 3.0, 12.584], [9.465, 0.432, 15.264], [1.21, 3.807, 13.246], [1.057, 1.199, 8.706], [6.973, 10.341, 8.717], [4.412, 6.795, 5.381], [4.245, 4.676, 7.884], [9.366, 8.758, 5.529], [4.045, 2.17, 8.467], [3.308, 3.257, 11.815], [7.913, 9.271, 6.11], [8.308, 4.665, 6.286], [7.144, 5.593, 5.482], [2.264, 9.379, 8.857], [4.182, 2.502, 14.018], [2.872, 6.86, 6.102], [5.365, 10.351, 8.359], [4.727, 6.553, 9.824], [7.734, 9.245, 7.758], [4.135, 10.464, 10.566], [6.051, 6.814, 5.896], [0.216, 2.22, 11.197], [7.751, 3.126, 6.26], [8.422, 10.073, 11.311], [1.324, 3.691, 15.865], [9.618, 8.203, 15.168], [5.7, 9.373, 17.557], [1.903, 3.441, 7.346], [9.758, 2.349, 13.771], [0.908, 4.65, 6.823], [0.9, 4.947, 11.044], [5.43, 0.27, 11.454], [0.64, 10.018, 6.84], [0.274, 8.526, 6.349], [4.538, 0.976, 7.509], [0.471, 0.889, 10.273], [1.712, 7.989, 5.711], [3.179, 2.393, 17.485], [3.112, 9.541, 17.661], [1.969, 5.902, 21.478], [7.489, 3.884, 17.271], [9.942, 2.407, 21.272], [3.189, 5.785, 11.828], [1.97, 9.402, 21.481], [4.539, 2.458, 19.169], [4.422, 5.771, 19.202], [0.389, 2.368, 17.934], [9.663, 5.775, 19.135], [8.624, 0.694, 19.255], [3.435, 9.401, 22.879], [6.1, 0.658, 21.777], [7.215, 2.409, 21.48], [4.687, 5.907, 21.295], [6.1, 7.656, 21.777], [0.611, 5.922, 17.73], [4.73, 0.655, 23.252], [5.753, 4.224, 12.774], [7.545, 4.158, 23.296], [9.807, 9.347, 19.189], [0.61, 4.265, 19.67], [0.415, 5.876, 14.743], [7.212, 9.408, 21.482], [3.317, 7.584, 19.239], [3.435, 2.401, 22.879], [8.692, 2.406, 22.86], [9.984, 7.656, 23.226], [7.544, 0.659, 23.294], [9.94, 5.905, 21.272], [3.434, 5.901, 22.877], [4.687, 9.407, 21.296], [0.606, 7.691, 19.621], [1.794, 0.608, 18.007], [2.287, 7.651, 23.295], [5.876, 0.585, 19.604], [2.287, 4.151, 23.295], [4.73, 7.653, 23.252], [0.855, 0.651, 21.76], [3.192, 7.717, 16.115], [1.921, 7.63, 17.778], [0.855, 4.151, 21.757], [3.335, 0.742, 19.436], [2.287, 0.651, 23.3], [6.671, 8.151, 13.372], [8.692, 5.905, 22.859], [1.747, 4.127, 17.984], [8.081, 5.85, 17.751], [9.985, 4.153, 23.228], [0.578, 0.596, 19.662], [9.982, 0.656, 23.227], [4.73, 4.155, 23.253], [5.877, 7.734, 19.659], [4.688, 2.408, 21.296], [5.788, 4.215, 19.579], [5.499, 6.335, 17.588], [4.413, 9.437, 19.237], [3.245, 4.055, 19.42], [1.97, 2.4, 21.481], [7.102, 0.648, 17.943], [0.854, 7.652, 21.757], [8.691, 9.406, 22.86], [3.3, 1.725, 15.531], [7.214, 5.907, 21.48], [5.526, 7.835, 15.202], [10.163, 6.905, 12.391], [7.545, 7.656, 23.294], [6.1, 4.157, 21.778], [9.94, 9.406, 21.272], [8.291, 9.397, 17.186], [8.36, 1.949, 17.038], [7.184, 2.348, 14.357], [5.328, 7.2, 12.297], [3.143, 5.575, 17.452], [4.432, 9.035, 16.15], [8.826, 4.031, 15.774], [9.711, 2.251, 19.39], [3.055, 5.177, 14.649], [4.447, 6.065, 15.764], [1.483, 1.034, 15.952], [7.884, 6.434, 13.908], [5.977, 2.347, 17.686], [4.285, 0.123, 15.512], [8.137, 8.662, 11.972], [7.046, 7.594, 17.984], [8.579, 7.726, 19.301], [8.207, 1.021, 13.976], [8.742, 3.765, 18.975], [5.508, 1.837, 11.725], [10.083, 2.333, 15.906], [9.652, 6.846, 14.053], [7.281, 4.287, 14.068], [0.621, 9.349, 17.668], [6.138, 4.683, 15.703]]}, "run_times": ["melt and quench of 2 cells with the learned potential PET-MAD, 64 runs (166 atoms): 2,160 to 4,729 s each on 4 vCPUs (Intel Xeon).", "r²SCAN relaxation, 128 runs (166 atoms): 83 to 837 s each on 16 vCPUs (AMD EPYC, Intel Xeon).", "HSE06 single point, 4 runs (166 atoms): 379 to 714 s each on 16 vCPUs (AMD EPYC, Intel Xeon)."]}